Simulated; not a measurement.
{"formula": "V6CoRh5", "space_group": "Immm", "property": "relaxed structure and formation energy", "method": {"name": "r²SCAN", "program": "dft", "known_error": "On magnetic metals in our tests, it missed measured formation enthalpies by 0.08 eV per atom and volumes by 2% on average. Its competing phases and elements may have used any of our builds. Put on one zero, their energies agreed within 0.13 meV per atom in nine of ten, but about one magnetic run in fifty ended in another state."}, "notes": ["A learned potential took the relaxation's first steps, and DFT finished it. No distortion of lower symmetry was looked for, except any that an order of spins or orbitals brings, so the crystal may be unstable against one.", "The hull is built from a list of measured and predicted phases of these elements, in the same method. Most of those were relaxed by a learned potential and then loosely by DFT, which in a few left the potential's cell as it was.", "In our tests the cohesive energies of 22 transition metals missed by 0.4 eV per atom on average, and a compound carries its elements' errors in proportion.", "The states at the Fermi level are averaged over about 0.1 eV.", "A label such as V1 counts that element's sites, in the structure's order.", "The formation energy is relative to bcc V, ferromagnetic fcc Co (lower in r²SCAN than its usual form) and fcc Rh.", "Our list of phases has no other structure of this formula, so none was compared.", "r²SCAN puts the magnetic metals Cr, Fe and Co too low in energy beside many of their compounds, so one that has been made can seem unstable, most of all where that element is among its competing phases. In our tests, the formation energies of CoSb, Co₂P, Zr₂Co, HfCo₂, FeGe, FeSi and Cr₃Si lay about 0.1 to 0.2 eV per atom above measured ones, but those of Pt's alloys with Cr or Fe (CrPt₃, FePt, FePt₃ and Fe₃Pt) lay about as far below.", "r²SCAN can give a metal moments that are too large, or that the real one lacks, and can choose the wrong order."], "caution": "Some of these results are doubtful; see the notes after them.", "structure": {"cell": {"a": 3.845, "b": 7.173, "c": 11.522}, "sites": [["V", "4g", 0, 0.2422, 0], ["V", "8l", 0, 0.2537, 0.3359], ["Co", "2b", 0, 0.5, 0.5], ["Rh", "2c", 0.5, 0.5, 0], ["Rh", "4i", 0, 0, 0.1643], ["Rh", "4j", 0.5, 0, 0.3323]], "relaxed_in": "r²SCAN", "before_relaxation": {"source": "a calculated one from the Alexandria database", "space_group": "Immm", "cell": {"a": 3.838, "b": 7.257, "c": 11.567}, "sites": [["V", "4g", 0, 0.2428, 0], ["V", "8l", 0, 0.2542, 0.3375], ["Co", "2b", 0, 0.5, 0.5], ["Rh", "2c", 0.5, 0.5, 0], ["Rh", "4i", 0, 0, 0.1626], ["Rh", "4j", 0.5, 0, 0.332]]}}, "values": {"formation_energy_eV_per_atom": -0.341, "energy_above_hull_meV_per_atom": 54, "cohesive_energy_eV_per_atom": 5.34, "band_gap_eV": 0.0, "states_at_fermi_level_per_eV_per_atom": 0.94, "unenhanced_sommerfeld_coefficient_mJ_per_K2_per_mol_of_atoms": 2.22, "density_g_per_cm3": 9.19, "volume_Å3_per_atom": 13.24, "magnetic_order": "ferrimagnetic", "kind_of_order_is_decided_in_this_method": false, "net_moment_μB_per_formula_unit": 0.86, "dimensions_of_bonding": 3, "is_polar": false, "nearest_neighbours_Å": {"V–Rh": 2.57, "V–Co": 2.59}, "neighbours": {"V1": "6 Rh (2 at 2.57 and 4 at 2.67 Å), 2 Co at 2.59 Å and 4 V at 2.70 Å [cuboctahedron]", "V2": "1 Co at 2.59 Å, 7 Rh at 2.61 to 2.69 Å and 4 V (2 at 2.70 and 2 at 2.76 Å) [cuboctahedron]", "Co": "8 V at 2.59 Å and 4 Rh at 2.70 Å [cuboctahedron]", "Rh1": "8 V (4 at 2.62 and 4 at 2.67 Å) and 4 Rh at 2.73 Å [cuboctahedron]", "Rh2": "8 V (2 at 2.57, 4 at 2.61 and 2 at 2.69 Å), 2 Co at 2.70 Å and 2 Rh at 2.73 Å [cuboctahedron]", "Rh3": "8 V (2 at 2.62, 4 at 2.65 and 2 at 2.67 Å) and 4 Rh at 2.73 Å [cuboctahedron]"}, "shortest_distances_of_other_pairs_Å": {"Co–Co": 3.84}, "lowest_mixture_of_other_formulas": [{"formula": "VRh", "space_group": "Cmmm", "share_of_atoms": 0.833, "formation_energy_eV_per_atom": -0.442, "structure_is_from": "the Materials Project"}, {"formula": "VCo", "space_group": "Pm-3m", "share_of_atoms": 0.167, "formation_energy_eV_per_atom": -0.155, "structure_is_from": "the Materials Project"}], "energy_above_that_mixture_meV_per_atom": 54}, "notes_on_the_results": {"notes": ["The magnetic order is undecided, since the lowest states are too close to rank with confidence."]}, "run_times": {"relaxation_and_ground_state": ["The learned potential PET-OMat, first guess at the structure, which DFT may not use (12 atoms): 11 s on 4 vCPUs (AMD EPYC).", "r²SCAN single point (12 atoms, 72 k-points, spin-polarised): 3.4 min on 4 vCPUs (AMD EPYC).", "r²SCAN relaxation, 4 runs (spin-polarised): from 23 s (12 atoms, 288 k-points, 5 steps) to 5.9 min (24 atoms, 144 k-points, 16 steps) on 16 vCPUs (AMD EPYC), summing to 7.2 min.", "r²SCAN single point (12 atoms, 300 k-points, light settings): 13 s on 4 vCPUs (AMD EPYC).", "r²SCAN single point, 36 runs (spin-polarised): from 10 s (12 atoms, 300 k-points, light settings) to 2.4 min (24 atoms, 360 k-points) on 16 vCPUs, summing to 20 min.", "r²SCAN single point with band energies (12 atoms, 720 k-points, bands at 233 k-points, spin-polarised): 56 s on 16 vCPUs (AMD EPYC).", "Together these used 7.8 vCPU-hours."]}}